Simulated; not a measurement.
{"formula": "LiCl", "space_group": "Fm-3m", "property": "the optical frequencies, with the atoms that move in each", "method": {"name": "lattice dynamics at Γ, starting from the crystal as relaxed in revPBE+D3", "program": "our DFT code", "run_in": "revPBE+D3", "as_run": ["Our DFT code calculated the vibrations at Γ by perturbation theory in revPBE+D3, for the relaxed crystal."], "in_general": "The harmonic frequencies at the zone centre of the primitive cell are calculated in the ground state's own method and magnetic order, for a metal or an insulator. They leave out the longitudinal shift, anharmonicity and the rest of the zone, so they can't show that a crystal is stable. Against 15 or more crystals' measurements, r²SCAN's and HSE06's highest frequency was typically 2 or 3% off, more if soft. Our DFT code gives the force constants, or VASP the forces on displaced atoms, from which our own scripts take them. The scripts impose the crystal's symmetry and the acoustic sum rule, and find the modes."}, "notes": ["Our DFT code calculated the vibrations at Γ by perturbation theory in revPBE+D3, for the relaxed crystal."], "structure": {"cell": {"a": 5.007}, "sites": [["Li", "4a", 0, 0, 0], ["Cl", "4b", 0.5, 0.5, 0.5]], "relaxed_in": "revPBE+D3", "starting_structure": "a measured one from the Crystallography Open Database"}, "values": {"lowest_optical_vibration_at_Γ_in_cm⁻¹": 232, "highest_vibration_at_Γ_without_the_longitudinal_shift_in_cm⁻¹": 232}, "notes_on_the_results": {"notes": ["Optical vibrations at Γ in cm⁻¹: 232 (×3). Its kinetic energy is 84% Li and 16% Cl. In a polar crystal these are the transverse frequencies.", "Each element's frequency in cm⁻¹, if one of its atoms moved in every primitive cell, all in step, with the other atoms held, as a root mean square over sites and directions: Li 213 and Cl 94. That leaves out the forces between an atom and its own copies, the nearest 3.5 Å away, so an atom that moved alone could be far faster. The root mean square of all the frequencies at Γ, with the three acoustic ones as zero, is 164 cm⁻¹."]}, "run_times": {"this_calculation": ["Our DFT code, revPBE+D3 DFPT Γ-point phonons with their ground state (2 atoms, 7×7×7 k-mesh): 3 s on 4 vCPUs (Intel Xeon)."]}}